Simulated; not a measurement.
{"formula": "K2NaInAs2", "space_group": "Ibam", "property": "infrared spectrum", "method": {"name": "r²SCAN+rVV10, from the harmonic vibrations at Γ and the Born charges, with the response to a field in r²SCAN", "program": "dft", "known_error": "In our tests of r²SCAN on 200 measured infrared and Raman lines of 41 crystals, half of the frequencies were within 1.6% and nine in ten within 7%, soft ones worst, but no intensity was compared with a measurement."}, "notes": ["By symmetry, the optical modes are 4Ag + 6B1g + 4B2g + 4B3g, seen in Raman spectra alone; 3B1u + 5B2u + 5B3u, seen in infrared spectra alone; and 2Au, seen in neither.", "Only a few kinds of bond are examined in naming a mode's motion, so it may also stretch others.", "The lines are at their harmonic, transverse frequencies. Stability away from Γ wasn't calculated. Intensities are areas, averaged over directions and for a mole of the formula as it's written. A relative one has the largest as 100, and is null where symmetry forbids the line. Brackets give the direction of the field that is absorbed. Only the main shares of the kinetic energy are given.", "The remaining notes are on the crystal's structure and ground state.", "A real form can lie above another if it is made at high pressure or temperature. DFT can also misrank two forms, as r²SCAN puts rutile above anatase, and hcp Co above bcc.", "The gap in r²SCAN+rVV10 is typically 20 to 30% too narrow, by our tests."], "caution": "The crystal's structure or ground state is in some doubt; see the notes after the results.", "values": {"infrared_active_lines": 13, "strongest_line_cm-1": 162, "its_intensity_km_per_mol": 332, "total_intensity_km_per_mol": 1000, "highest_polar_longitudinal_frequency_cm-1": 223, "lines": [{"frequency_cm-1": 73, "symmetry": "B2g", "relative_intensity": null, "raman_active": true, "kinetic_energy": "In 53%, As 24%, K 17%"}, {"frequency_cm-1": 75, "symmetry": "B3u (∥ a)", "relative_intensity": 3, "raman_active": false, "kinetic_energy": "K 57%, As 26%, In 16%"}, {"frequency_cm-1": 76, "symmetry": "B1g", "relative_intensity": null, "raman_active": true, "kinetic_energy": "As 55%, K 37%"}, {"frequency_cm-1": 77, "symmetry": "Au", "relative_intensity": null, "raman_active": false, "kinetic_energy": "K 99%"}, {"frequency_cm-1": 80, "symmetry": "B1u (∥ c)", "relative_intensity": 16, "raman_active": false, "kinetic_energy": "K 77%"}, {"frequency_cm-1": 84, "symmetry": "B3g", "relative_intensity": null, "raman_active": true, "kinetic_energy": "In 70%, As 27%"}, {"frequency_cm-1": 86, "symmetry": "Ag", "relative_intensity": null, "raman_active": true, "kinetic_energy": "K 92%"}, {"frequency_cm-1": 88, "symmetry": "B2u (∥ b)", "relative_intensity": 1, "raman_active": false, "kinetic_energy": "As 40%, In 24%, Na 20%"}, {"frequency_cm-1": 90, "symmetry": "B3g", "relative_intensity": null, "raman_active": true, "kinetic_energy": "K 93%"}, {"frequency_cm-1": 94, "symmetry": "B1g", "relative_intensity": null, "raman_active": true, "kinetic_energy": "K 72%, As 23%"}, {"frequency_cm-1": 105, "symmetry": "B3u (∥ a)", "relative_intensity": 13, "raman_active": false, "kinetic_energy": "K 62%, As 33%"}, {"frequency_cm-1": 109, "symmetry": "B2u (∥ b)", "relative_intensity": 10, "raman_active": false, "kinetic_energy": "K 65%, As 35%"}, {"frequency_cm-1": 110, "symmetry": "B1g", "relative_intensity": null, "raman_active": true, "kinetic_energy": "As 36%, In 32%, K 28%"}, {"frequency_cm-1": 110, "symmetry": "B2g", "relative_intensity": null, "raman_active": true, "kinetic_energy": "K 75%"}, {"frequency_cm-1": 123, "symmetry": "Ag", "relative_intensity": null, "raman_active": true, "kinetic_energy": "As 66%, K 34%"}, {"frequency_cm-1": 124, "symmetry": "B1u (∥ c)", "relative_intensity": 27, "raman_active": false, "kinetic_energy": "Na 48%, In 38%", "motion": "stretches In–As"}, {"frequency_cm-1": 130, "symmetry": "B2u (∥ b)", "relative_intensity": 34, "raman_active": false, "kinetic_energy": "K 82%, As 16%"}, {"frequency_cm-1": 130, "symmetry": "Ag", "relative_intensity": null, "raman_active": true, "kinetic_energy": "K 73%, As 27%"}, {"frequency_cm-1": 133, "symmetry": "B3u (∥ a)", "relative_intensity": 0, "raman_active": false, "kinetic_energy": "K 57%, As 37%"}, {"frequency_cm-1": 133, "symmetry": "B3g", "relative_intensity": null, "raman_active": true, "kinetic_energy": "As 56%, In 21%, Na 21%", "motion": "stretches In–As"}, {"frequency_cm-1": 139, "symmetry": "B1g", "relative_intensity": null, "raman_active": true, "kinetic_energy": "K 57%, As 38%"}, {"frequency_cm-1": 144, "symmetry": "B2g", "relative_intensity": null, "raman_active": true, "kinetic_energy": "As 37%, Na 35%, In 25%", "motion": "stretches In–As"}, {"frequency_cm-1": 153, "symmetry": "Au", "relative_intensity": null, "raman_active": false, "kinetic_energy": "As 99%"}, {"frequency_cm-1": 162, "symmetry": "B1u (∥ c)", "relative_intensity": 100, "raman_active": false, "kinetic_energy": "Na 46%, As 38%, In 16%", "motion": "stretches In–As"}, {"frequency_cm-1": 168, "symmetry": "Ag", "relative_intensity": null, "raman_active": true, "kinetic_energy": "As 98%", "motion": "stretches In–As"}, {"frequency_cm-1": 170, "symmetry": "B3u (∥ a)", "relative_intensity": 70, "raman_active": false, "kinetic_energy": "As 57%, In 32%", "motion": "stretches In–As"}, {"frequency_cm-1": 173, "symmetry": "B2g", "relative_intensity": null, "raman_active": true, "kinetic_energy": "Na 56%, As 32%"}, {"frequency_cm-1": 175, "symmetry": "B2u (∥ b)", "relative_intensity": 5, "raman_active": false, "kinetic_energy": "As 38%, Na 31%, In 20%", "motion": "stretches In–As"}, {"frequency_cm-1": 192, "symmetry": "B1g", "relative_intensity": null, "raman_active": true, "kinetic_energy": "In 48%, As 44%", "motion": "stretches In–As"}, {"frequency_cm-1": 202, "symmetry": "B3g", "relative_intensity": null, "raman_active": true, "kinetic_energy": "Na 79%"}, {"frequency_cm-1": 205, "symmetry": "B2u (∥ b)", "relative_intensity": 12, "raman_active": false, "kinetic_energy": "Na 42%, As 30%, In 24%", "motion": "stretches In–As"}, {"frequency_cm-1": 212, "symmetry": "B1g", "relative_intensity": null, "raman_active": true, "kinetic_energy": "Na 87%"}, {"frequency_cm-1": 215, "symmetry": "B3u (∥ a)", "relative_intensity": 9, "raman_active": false, "kinetic_energy": "Na 78%"}]}, "structure": {"cell": {"a": 6.72, "b": 15.215, "c": 6.738}, "sites": [["K", "8j", 0.2385, 0.175, 0], ["Na", "4a", 0, 0, 0.25], ["In", "4b", 0.5, 0, 0.25], ["As", "8j", 0.2192, 0.398, 0]], "relaxed_in": "r²SCAN+rVV10", "starting_structure": "a measured one from the Crystallography Open Database"}, "ground_state": {"method": "r²SCAN+rVV10", "program": "dft", "energy_above_hull_meV_per_atom": 9, "magnetic_order": "none"}, "notes_on_the_results": {"notes": ["The Born charges, as means over directions and each element's atoms, are 1.14 for K, 0.79 for Na, 2.07 for In and −2.57 for As. A line's dipole needn't follow from the mean Born charges, since their principal values run from 0.23 to 1.31 for Na, from 1.07 to 3.58 for In and from −3.28 to −1.60 for As.", "The remaining notes are on the crystal's structure and ground state.", "The crystal lies 9 meV per atom above another structure of this formula, one built by analogy with a form of K₂LiInAs₂, in space group Cmce."]}, "run_times": {"this_property": ["r²SCAN+rVV10 finite-difference Γ-point phonons with their ground state (12 atoms, 64 k-points): 78 s on 16 vCPUs (AMD EPYC).", "r²SCAN DFPT permittivity and Born charges with their ground state (12 atoms, 64 k-points, 432-point k-mesh for the density and further k-points of its own for the field's response): 2.0 min on 16 vCPUs (AMD EPYC).", "Together these used 53 vCPU-minutes."]}}